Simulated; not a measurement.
{"formula": "HfS2", "space_group": "P-3m1", "property": "spin–orbit splittings at the band edges", "method": {"name": "r²SCAN with spin–orbit coupling", "program": "dft", "known_error": "In our tests on 11 semiconductors with no atom heavier than tellurium, r²SCAN's split-off energies were typically 5% under the measured ones (in Carrier and Wei, arXiv:cond-mat/0403409), while its gaps are usually too narrow, and its spin splittings have had only one test against measurement (Sakano et al., arXiv:1205.3005)."}, "notes": ["The bands, and so the gap, were made self-consistent with spin–orbit coupling, with no atom moved.", "The crystal has an inversion, which with time reversal keeps every level twofold, so no band's spins are split.", "The remaining notes are on the crystal's structure and ground state.", "A crystal with this formula and space group has been made, but this one began from another, predicted structure, and needn't have the same arrangement of atoms.", "The gap in r²SCAN+rVV10 is typically 20 to 30% too narrow, by our tests."], "caution": "The crystal's structure or ground state is in some doubt; see the notes after the results.", "structure": {"cell": {"a": 3.63, "c": 5.88}, "sites": [["Hf", "1a", 0, 0, 0], ["S", "2d", "1/3", "2/3", 0.2446]], "relaxed_in": "r²SCAN+rVV10", "starting_structure": "a guess, made by putting other elements into another crystal's structure, and relaxing or resizing it with learned potentials"}, "values": {"r²SCAN_gap_without_the_coupling_eV": 1.34, "r²SCAN_gap_with_the_coupling_eV": 1.34, "valence_top_at": "Γ", "conduction_bottom_at": "L", "valence_spin_splitting_meV": 0, "valence_spin_splitting_coefficient_α_eV_Å": 0, "conduction_spin_splitting_meV": 0, "conduction_spin_splitting_coefficient_α_eV_Å": 0}, "measured": ["Measured: band gap 2.06 eV (20 K, transmittance and thermoreflectance).", "Measured: band gap 2.0 eV (indirect).", "Measured: band gap 1.96 eV (indirect)."], "ground_state": {"method": "r²SCAN+rVV10", "program": "dft", "energy_above_hull_meV_per_atom": 0, "magnetic_order": "none"}, "notes_on_the_results": {"notes": ["Without the coupling, neither edge is a threefold level that lies clear of the other bands, so no split-off energy is given.", "The remaining notes are on the crystal's structure and ground state.", "The crystal's relaxation began in space group P-3m1 with 9 atoms in the primitive cell, and ended within 0.03 Å of a smaller cell in that group.", "Only estimates put some other structures of this formula higher, so one may still be lower. They rest on stored DFT results in the DFT code's r²SCAN, shifted by a fit to the scale of the DFT code's r²SCAN+rVV10. Only the shift depends on structures that a learned potential relaxed."]}, "run_times": {"this_property": ["r²SCAN single point, 2 runs (3 atoms): 4 s (196 k-points) and 5 s (700 k-points) on 4 vCPUs (AMD EPYC).", "r²SCAN single point with band energies, 2 runs (3 atoms, 196 k-points): 6 s (bands at 119 k-points) and 6 s (bands at 61 k-points) on 4 vCPUs (AMD EPYC).", "r²SCAN+SOC single point with band energies (3 atoms, 196 k-points, with a search for the band edges over many further k-points): 9 s on 4 vCPUs (AMD EPYC).", "Together these used 2.0 vCPU-minutes."]}}